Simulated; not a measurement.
{"formula": "HfCrAl5", "space_group": "P4/mmm", "property": "plasma frequency and Fermi velocity", "method": {"name": "r²SCAN", "program": "The DFT code and BoltzTraP2 26.3.1", "known_error": "In our tests on 28 metals, its plasma frequencies missed the measured ones by 13% in the median and were mostly too high, most of all in the magnets Fe and FeSn, at 1.7 and 2.6 times the measured."}, "notes": ["BoltzTraP2 interpolated the bands from 2720 irreducible k-points. The sums over the Fermi surface are at 300 K, without spin–orbit coupling. The plasma frequency is Drude's, unscreened. All electrons are taken to have one mean free path λ, which isn't calculated. Correlations that make electrons heavier are left out.", "These are the figures of the magnetic order that is given, and can change much with that order.", "The remaining notes are on the crystal's structure and ground state.", "r²SCAN puts the magnetic metals Cr, Fe and Co too low in energy beside many of their compounds, so one that has been made can seem unstable, most of all where that element is among its competing phases.", "r²SCAN can give a metal moments that are too large, or that the real one lacks, and can choose the wrong order."], "values": {"plasma_frequency_eV": 5.14, "rms_fermi_velocity_1e5_m_per_s": 6.91, "resistivity_times_mean_free_path_1e-16_ohm_m2": 13.5, "lowest_plasma_frequency_eV": 4.99, "highest_plasma_frequency_eV": 5.44, "resistivity_times_mean_free_path_along_best_axis_1e-16_ohm_m2": 12.1, "resistivity_times_mean_free_path_along_worst_axis_1e-16_ohm_m2": 14.3, "spin_polarisation_of_current_percent": -14}, "structure": {"cell": {"a": 4.193, "c": 6.779}, "sites": [["Hf", "1a", 0, 0, 0], ["Cr", "1b", 0, 0, 0.5], ["Al", "1c", 0.5, 0.5, 0], ["Al", "4i", 0, 0.5, 0.2931]], "relaxed_in": "r²SCAN", "starting_structure": "a guess, made by putting other elements into a known structure and scaling its cell"}, "ground_state": {"method": "r²SCAN", "program": "dft", "energy_above_hull_meV_per_atom": 124, "magnetic_order": "ferromagnetic"}, "notes_on_the_results": {"notes": ["The plasma frequency is 4.99 eV in the ab plane and 5.44 along c, with a root mean square of 5.14.", "The resistivity times λ is 14.3 × 10⁻¹⁶ Ω m² in the ab plane and 12.1 along c, with a harmonic mean of 13.5.", "The mean plasma frequency is 3.37 eV for the majority spin and 3.88 eV for the minority spin, which add in squares. In these sums the two spins have 0.15 and 0.21 states per eV and atom, with root-mean-square velocities of 7.02 and 6.82 × 10⁵ m/s. With one relaxation time, the current's spin polarisation is 14%, in favour of the minority spin."]}, "run_times": {"this_property": ["r²SCAN single point with band energies, 11 runs (7 atoms, 784 k-points, spin-polarised): from 9 s (bands at 75 k-points) to 23 s (bands at 1,071 k-points) on 16 vCPUs (AMD EPYC), summing to 2.6 min.", "BoltzTraP2, band interpolation and Boltzmann transport, 5 runs (7 atoms, 9 bands): from 13 s (405 irreducible k-points) to 59 s (2,720 irreducible k-points) on 4 vCPUs (Intel Xeon), summing to 2.0 min.", "Together these used 50 vCPU-minutes."]}}